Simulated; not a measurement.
{"formula": "LiCuMgF6", "space_group": "P4_2nm", "property": "electric field gradients and quadrupole couplings", "method": {"name": "r²SCAN", "program": "dft", "known_error": "In our tests on 74 crystals, none a known magnet or with a U, 83 quadrupole couplings lay typically 10% from the measured ones, but small ones can be far off, and in four salts with nearly degenerate d orbitals Fe's Mössbauer splittings were mostly 1.6 to 3 times too large."}, "notes": ["The gradients are for atoms at rest. Vzz is the tensor's principal value of largest size. A coupling is the size of eQVzz/h, for the isotope's tabulated quadrupole moment Q (Stone, IAEA, INDC(NDS)-0833, 2021). A site's number counts its element's sites in the structure's order.", "The gradients are those of the magnetic state, whose order, uneven filling of the orbitals or slight distortion can give a site a gradient or an asymmetry that the structure's symmetry forbids. Where it makes a site's atoms differ, the largest is given. An NQR line leaves out the hyperfine field of that order, which would split it.", "The remaining notes are on the crystal's structure and ground state.", "r²SCAN can choose the wrong magnetic order, or give one to a crystal that really has none."], "caution": "Some of these results are doubtful; see the notes after them.", "structure": {"cell": {"a": 4.578, "c": 8.925}, "sites": [["Li", "2a", 0, 0, 0], ["Cu", "2a", 0, 0, 0.3324], ["Mg", "2a", 0, 0, 0.6686], ["F", "4c", 0.1915, 0.1915, 0.4931], ["F", "4c", 0.1945, 0.1945, 0.1741], ["F", "4c", 0.2079, 0.2079, 0.8314]], "relaxed_in": "r²SCAN", "starting_structure": "a calculated one from the Alexandria database"}, "values": {"sites": {"Li": {"Vzz_1e21_V_per_m2": 0.039, "asymmetry": 0.58, "isotope": "7Li", "quadrupole_coupling_size_MHz": 0.038, "highest_NQR_line_MHz": 0.02}, "Cu": {"Vzz_1e21_V_per_m2": -0.163, "asymmetry": 0.84, "Vzz_axis": "at right angles to c", "isotope": "63Cu", "quadrupole_coupling_size_MHz": 0.869, "highest_NQR_line_MHz": 0.482}, "Mg": {"Vzz_1e21_V_per_m2": 0.54, "asymmetry": 0.45, "isotope": "25Mg", "quadrupole_coupling_size_MHz": 2.6, "highest_NQR_line_MHz": 0.753}, "F1": {"Vzz_1e21_V_per_m2": 12.4, "asymmetry": 0.5}, "F2": {"Vzz_1e21_V_per_m2": 12.5, "asymmetry": 0.39}, "F3": {"Vzz_1e21_V_per_m2": 13.4, "asymmetry": 0.37}}}, "ground_state": {"method": "r²SCAN", "program": "dft", "energy_above_hull_meV_per_atom": 0, "magnetic_order": "antiferromagnetic"}, "notes_on_the_results": {"notes": ["By Löwdin's projections, Cu's d orbitals hold 8.76 electrons, and dxy + dx²−y² − (dxz + dyz)/2 − dz² is −0.04, with z along the axis of Vzz. These counts move charge from anions to cations, so they compare only between sites with like neighbours, and to about 0.03 electron. A positive imbalance makes Vzz more positive, but uneven p orbitals, which aren't counted, often outweigh it.", "Where the asymmetry is near 1, Vzz's sign and axis say little.", "The remaining notes are on the crystal's structure and ground state.", "Without a U, the gap in r²SCAN of a compound with moments on an open d shell can be several times too narrow."]}, "run_times": {"this_property": ["r²SCAN single point with electric field gradients (36 atoms, 96 k-points, spin-polarised): 26 s on 16 vCPUs (AMD EPYC).", "r²SCAN single point (36 atoms, 96 k-points, spin-polarised): 66 s on 16 vCPUs (Intel Xeon).", "Together these used 25 vCPU-minutes."]}}